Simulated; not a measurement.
{"formula": "Sr2RuO4", "space_group": "I4/mmm", "property": "relaxed structure and ground state", "method": {"name": "optB88-vdW", "program": "VASP 6.6.1", "in_general": "The crystal is relaxed with density functional theory in VASP, a plane-wave PAW code, using optB88-vdW, a nonlocal van der Waals functional, with spin. DFT starts from a learned potential's guess (PET-MAD or PET-OMat) where that lies near the starting structure, and from the starting structure too where the guess goes far. A few collinear magnetic orders are tried wherever a moment survives, and the relaxation keeps the starting symmetry unless such an order lowers it. All this is at 0 K, for perfectly ordered crystals, without zero-point energy, spin–orbit coupling or a Hubbard U. VASP gives the energies, forces and stresses, and our own optimiser moves the atoms and the cell, with the stress corrected for the finite cutoff.", "caveats": ["The ground state's runs didn't search the filling of the open d or f shell, so a state of lower energy, perhaps with a gap, may have been missed."]}, "values": {"volume_Å3_per_atom": 13.76, "density_g_per_cm3": 5.87, "formation_energy_eV_per_atom": -2.403, "band_gap_eV": 0.0, "magnetic_order": "antiferromagnetic", "net_spin_moment_μB_per_formula_unit": 0.0, "largest_atomic_spin_moment_μB": 0.47}, "structure": {"cell": {"a": 3.873, "c": 12.84}, "sites": [["Sr", "4e", 0, 0, 0.3525], ["Ru", "2a", 0, 0, 0], ["O", "4c", 0, 0.5, 0], ["O", "4e", 0, 0, 0.163]], "relaxed_in": "optB88-vdW", "starting_structure": "a measured one from the Crystallography Open Database", "before_relaxation": {"space_group": "I4/mmm", "cell": {"a": 3.871, "c": 12.702}, "sites": [["Sr", "4e", 0, 0, 0.3538], ["Ru", "2a", 0, 0, 0], ["O", "4c", 0, 0.5, 0], ["O", "4e", 0, 0, 0.163]]}}, "measured": ["Measured at an unlisted temperature: a = 3.871 Å and c = 12.702 Å (Miwa et al., Journal of the European Ceramic Society, 2007; COD 1542588). The relaxed volume is 1.2% larger. In the measured cell, the relaxed fractional coordinates put every atom within 0.02 Å of its measured place."], "notes_on_the_results": {"notes": ["Relaxed Sr₂RuO₄: space group I4/mmm, 7 atoms in the primitive cell, 13.76 Å³ per atom, 5.87 g/cm³", "Neighbours: Sr has 9 O (1 at 2.43, 4 at 2.71 and 4 at 2.75 Å). Ru has 6 O (4 at 1.94 and 2 at 2.09 Å) [RuO₆ octahedron]. O1 has 2 Ru at 1.94 Å (180° apart) and 4 Sr at 2.71 Å. O2 has 1 Ru at 2.09 Å and 5 Sr (1 at 2.43 and 4 at 2.75 Å). The shortest Sr–Ru distance is 3.33 Å, Sr–Sr 3.79 Å and Ru–Ru 3.87 Å.", "Formation energy: −2.403 eV per atom, from fcc Sr (space group Fm-3m), hcp Ru (space group P6_3/mmc) and O₂ molecules.", "Magnetism: undecided, since the lowest states are too close to rank with confidence. One has a net moment of 0.4 μB per formula unit, and the results here are for another, which is antiferromagnetic, with no net moment. Spins are opposed in 1/4 of the Ru–Ru pairs at 3.87 Å and in half at 5.48 Å. The pairs that O bridges at over 140° are Ru–O–Ru at 3.87 Å (180°), 1/4 opposed. The moments within atomic spheres, whose radii are about 0.4 of each atom's shortest bond and so grow with it, are Ru ±0.47; O1 ±0.14, ±0.09 and 0.00 μB.", "This is the lowest state found from seven collinear starts. On the structure relaxed from parallel spins, rougher runs with fewer k-points give the states these energies in meV per Ru, by the share of Ru–Ru pairs that are opposed: this order (1/4 at 3.87 Å and 3/4 at 6.98 Å), −1.9; none at 3.87 Å and all at 6.98 Å (0.4 μB on Ru), −1.8; none at 3.87 Å and half at 6.98 Å (0.3 μB on Ru), −1.7; parallel (0.1 μB on Ru), 0. With each relaxed and with the full k-points, this state lies 4.3 meV per Ru below parallel spins. The list leaves out further states, from +3.3 up.", "This order strains the crystal by up to 0.3%, which is averaged out in the structure above.", "Band gap (optB88-vdW): none, so it is a metal. The density of states at the Fermi level, averaged over about 0.1 eV, is 0.44 per eV per atom."]}, "run_times": {"this_calculation": ["VASP, optB88-vdW single point, 15 runs: from 26 s (7 atoms, 75 k-points, spin-polarised, light settings) to 5.4 min (14 atoms, 100 k-points, spin-polarised, light settings) on 16 vCPUs, summing to 26 min.", "VASP, optB88-vdW single point, 4 runs (28 atoms, spin-polarised): from 3.7 min (50 k-points, light settings) to 15 min (144 k-points) on 32 vCPUs, summing to 37 min.", "The learned potential PET-OMat, finite-difference Hessian to precondition DFT's relaxation, 5 runs: from 6 s to 11 s (both of those: 7 atoms) on 4 vCPUs (AMD EPYC), summing to 41 s.", "VASP, optB88-vdW relaxation, 3 runs (7 atoms, 243 k-points): from 96 s (3 steps) to 4.0 min (spin-polarised, 4 steps) on 16 vCPUs, summing to 8.9 min.", "VASP, optB88-vdW relaxation, 2 runs (28 atoms, spin-polarised): 18 min (54 k-points, 4 steps) and 32 min (144 k-points, 3 steps) on 32 vCPUs.", "VASP, optB88-vdW single point with band energies (28 atoms, 144 k-points, bands at 114 k-points, spin-polarised): 33 min on 32 vCPUs (AMD EPYC).", "Together these used 74 vCPU-hours."]}}